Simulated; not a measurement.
{"reaction": "[Pt(C₂HO₄)(H₂O)₃]⁺ ⇌ [Pt(C₂O₄)(H₂O)₂] + H₂O + H⁺", "what": "Loss of a proton from Pt(II) with 1 × oxalate, at a net charge of +1", "ligand": {"name": "oxalate", "as_a_neutral_molecule": "C₂H₂O₄", "SMILES_without_its_movable_protons,_and_with_its_donors_numbered": "[O-:1]C(=[O:2])C([O-:3])=[O:4]"}, "about": "An equilibrium in water at 25 °C and infinite dilution, of the sort that decides what wet etches, cleans and polishes dissolve and keep in solution. A complex here has one central atom, and is given in its lowest form found, with whatever number of bound waters that has. Ions and ligands are crossed to fill series, so many of these species would really precipitate, polymerise or react further, or form too slowly to be seen, and none of that is considered.", "series": ["Loss of a proton from M(II) with 1 × oxalate, at a net charge of +1", "Loss of a proton from Pt(II) with 1 × L, at a net charge of +1", "Loss of a proton from Pt(II) with n × oxalate, at a net charge of +3 − 2n", "Loss of a proton from Pt(II) with 1 × oxalate, at a net charge of q"], "method": {"solvent": "There are two models of the water, both inside a continuum. The fuller one gives each solute 12 explicit outer waters, beyond any that are bound to its centre. The other has no outer waters. The continuum has no hydrogen bonds, and hydrates small or highly charged ions too weakly, so without outer waters a reaction that neutralises charge is often too favourable by many powers of ten.", "structures": "The learned potential OrbMol-v2, with a cheap continuum and corrections from DFT, searched the number of bound waters, the donors, the protons' places, the shape and the conformation. The lowest forms were then relaxed in B3LYP-D4 by PySCF, in C-PCM water with SMD's radii, with def2-SVP on H to F, def2-TZVP on heavier atoms (less the main groups' f functions), and diffuse functions on N, chalcogens and halogens. They were ranked by their free energy in ωB97M-V, the main method, less 8 kJ/mol for each bound water, which is our estimate of its gain from outer waters. The lowest was given outer waters, as were any close second and any likely form with one or two more bound waters, which may last only among outer ones. The lowest of those was then taken, by that method and the potential's vibrations, or by DFT's own where those were in doubt. It's used in every method. The model with no outer waters uses the form from which that cluster was begun, which needn't be its own lowest. Except under its clusters, a species is described below as it is with no outer waters.", "outer_waters": "The learned potential searched about 250 arrangements of the outer waters on that form, and B3LYP-D4 relaxed the whole of the likeliest cluster in which the solute keeps its protons and ligands. Its vibrations are from one-sided differences of DFT's forces, less the potential's estimate of their anharmonic error. A solute X has the chemical potential of X(H₂O)₁₂, less that of (H₂O)₁₂ at a twelfth of the liquid's concentration. One minimum so stands for the liquid's many arrangements. Bound waters may come off as it relaxes, which leaves more than 12 outer ones, and those further ones are subtracted at water's own chemical potential. The solute's conformation isn't searched again among the waters, so it may keep an inner hydrogen bond that they would really open. A free ligand, or an ion with only water's ligands, usually has the mean of two or three independent searches. Any CCSD(T) value with outer waters is ωB97M-V's, plus what CCSD(T) changes in the reaction without them, in which each proton is for this counted as H₃O⁺ less H₂O. There is none if a species has another form among the waters.", "free_energies": "All methods share the terms for nuclear motion: a rigid rotor with B3LYP-D4's unscaled harmonic vibrations, from differences of its forces, with Grimme's free-rotor entropy for modes under about 100 cm⁻¹. Small imaginary wavenumbers, which waters' nearly free turns often give, count as real. The terms include the spin's multiplicity and the symmetry number, which for a complex and its clusters is that of its donors on the nearest ideal polyhedron, halved if it's chiral and its ligand isn't. A linear complex has the whole molecule's, if that is larger. Other forms, conformers and orbital degeneracy aren't counted. Solutes are at 1 mol/L, and water is the pure liquid.", "energies": "Final energies are single points by PySCF, in the def2-TZVPD basis with density fitting, in SMD's continuum of water at 25 °C, with SMD18's radii for Br and I and at least 2 Å for each metal. Elements past Kr have def2's scalar-relativistic core potentials, and there is no other relativity, no spin–orbit coupling and no counterpoise correction. The second continuum is C-PCM, with 1.2 times the van der Waals radii (1.32 Å for H, and at least 2.4 Å for metals) and no surface tensions. The values in a vacuum are on the same structures. There most ions with two or more negative charges don't bind their last electrons, which only the basis holds in. CCSD(T) is a composite estimate of its basis limit in a vacuum, with ωB97M-V's solvation energy added: Hartree–Fock in quadruple zeta, MP2's correlation extrapolated from triple and quadruple zeta (both by PySCF), and Psi4's DLPNO-CCSD(T) less its local MP2 in triple zeta, with its normal cut-offs, but for a tight one on pairs and looser ones on triples. The bases are jun-cc-pV(n+d)Z for H, B to F and Al to Cl, cc-pwCVnZ for the d block, and aug-cc-pwCVnZ less its highest diffuse shell for the heavier p block, with core potentials from Cu on. The d block's outer cores and the heavier p block's d shells are correlated, and other cores are frozen. On 14 small reactions of ours, the local approximation was 0.014 eV (0.6% of their mean size) from canonical CCSD(T) on average, and at most 0.04 eV (3%), and bound every complex a little too weakly. ωB97M-V was repeated in def2-QZVPPD, as a check of the basis. Psi4 repeated ωB97M-V as a second code, with PCMSolver's IEF-PCM on the same spheres, in the median of five tilings. It began from PySCF's orbitals in a small basis, and took from PySCF SMD's surface tensions and any core potentials' integrals.", "water": "With outer waters, a water molecule's chemical potential is the step from (H₂O)₁₂ to (H₂O)₁₃, by the means of about 16 searches of each. Without them, it's that of one molecule in the continuum, at 55.34 mol/L.", "protons": "With outer waters, the proton's chemical potential is calculated, as the step from (H₂O)₁₂ to H⁺(H₂O)₁₂. Without them it isn't calculated: its hydration free energy is −1112.5 kJ/mol, which Tissandier and colleagues derived from measurements (as given by Kelly, Cramer and Truhlar, J. Phys. Chem. B 111, 408).", "properties": "Charges, spins and Wiberg's bond orders are of ωB97M-V's orbitals in SMD, in intrinsic atomic orbitals that are built on the free atoms' Hartree–Fock orbitals. The frontier levels are that calculation's too, where the lowest empty one is often a diffuse state, and the dipole is about the centre of mass.", "tests": "Of 464 species that were searched again with twice the starts, 13 came out over 14 kJ/mol lower with outer waters, which is 2.5 powers of ten in a constant, and 13 as much higher. The largest fall was 25 kJ/mol. Of 925 searches of outer waters on ions that had several, 1 ended over 25 kJ/mol above their middle one, or the lower of two. Such a stray is left out, but wouldn't be noticed in a complex with a ligand, which nearly always has only one. In 189 reactions with no outer waters, ωB97M-V/def2-QZVPPD was 2.9 kJ/mol from the main method on average (4.2% of their free energies' mean size). In 189 reactions with no outer waters, ωB97M-V by Psi4 was 0.9 kJ/mol from the main method on average (1.3% of their free energies' mean size).", "runs": "The runs below include those on rival forms, whose warnings needn't apply to the forms that are used."}, "results": [{"model": "with 12 outer waters", "equation": "[Pt(C₂HO₄)(H₂O)₃]⁺ ⇌ [Pt(C₂O₄)(H₂O)₂] + H₂O + H⁺", "known_error": "Against 183 pKa values of complexes and oxoacids that were measured, or follow from measured constants, ωB97M-V's values with 12 outer waters were 1.6 powers of ten off on average (26% of their mean size), with a mean error of −0.3. The other methods' average misses were: PBE0-D3(BJ) 2.2, r²SCAN-D4 2.6, CCSD(T) 2.1 (on 81). Between like-charged cases that differ only in the ion or the ligand, the 1548 changes were off by 55% of their measured mean size, and 90% of the 1221 of a power of ten or more had the right sign. Within one oxidation state, the 563 changes were off by 80% of their measured mean size, and 85% of the 362 of a power of ten or more had the right sign. The check of ωB97M-V, whose marks were 2 powers of ten, 50% and 85%, was missed. For the 50 with this case's charges, the mean error was −0.1, with a standard deviation of 2.5. Too few have this ion or this ligand to give an error for those.", "scatter": "Independent searches of one solute's outer waters scatter by about 6 kJ/mol, which here is a standard deviation of about 1.4 in the value.", "pKa": {"ωB97M-V": -3.9, "PBE0-D3(BJ)": -5.2, "r²SCAN-D4": -5.2, "CCSD(T)": -5.2}, "agreement": "The 4 methods agree in sign, and span 1.3, or 33% of ωB97M-V's value. They share the structures and the model of the water, whose errors aren't in that spread."}, {"model": "with no outer waters", "equation": "[Pt(C₂HO₄)(H₂O)₃]⁺ ⇌ [Pt(C₂O₄)(H₂O)₂] + H₂O + H⁺", "known_error": "Against 184 pKa values of complexes and oxoacids that were measured, or follow from measured constants, ωB97M-V's values with no outer waters were 3.7 powers of ten off on average (61% of their mean size), with a mean error of −1.6. The other methods' average misses were: PBE0-D3(BJ) 3.7, r²SCAN-D4 3.6, LC-ωPBE-D3(BJ) 3.8, CCSD(T) 4.3 (on 98). Between like-charged cases that differ only in the ion or the ligand, the 1583 changes were off by 91% of their measured mean size, and 87% of the 1256 of a power of ten or more had the right sign. Within one oxidation state, the 564 changes were off by 118% of their measured mean size, and 85% of the 363 of a power of ten or more had the right sign. The check of ωB97M-V, whose marks were 2 powers of ten, 50% and 85%, was missed. For the 50 with this case's charges, the mean error was −2.6, with a standard deviation of 3.1. Too few have this ion or this ligand to give an error for those.", "pKa": {"ωB97M-V": -8.8, "PBE0-D3(BJ)": -6.4, "r²SCAN-D4": -7.7, "LC-ωPBE-D3(BJ)": -6.6, "CCSD(T)": -8.4}, "agreement": "The 5 methods agree in sign, and span 2.4, or 27% of ωB97M-V's value. They share the structures and the model of the water, whose errors aren't in that spread.", "in_another_continuum": {"ωB97M-V in C-PCM": -10.5}, "repeats": {"ωB97M-V": -8.77, "ωB97M-V/def2-QZVPPD": -7.99, "ωB97M-V by Psi4": -8.99}}], "free_energy's_parts_kJ_per_mol": {"ωB97M-V energy in a vacuum": 1025.0, "ωB97M-V SMD solvation": 123.9, "the protons' cited hydration": -1112.5, "B3LYP-D4 nuclear motion, with spin and symmetry": -86.4, "total with no outer waters": -50.1, "ωB97M-V change to the model with outer waters": 27.8, "total with 12 outer waters": -22.2}, "species": [{"species": "[Pt(C₂HO₄)(H₂O)₃]⁺", "spin": "singlet", "spins_tried": ["singlet"], "coordination_number": 4, "shape": "square planar", "opposite_each_other": ["H₂O and H₂O", "H₂O and carboxyl O of C₂HO₄"], "bonds_to_the_centre": [{"donor": "carboxyl O of C₂HO₄", "B3LYP-D4_lengths_Å": [2.009], "ωB97M-V_bond_orders": [0.43]}, {"donor": "H₂O", "B3LYP-D4_lengths_Å": [2.037, 2.052, 2.057], "ωB97M-V_bond_orders": [0.4, 0.36, 0.34]}], "ωB97M-V_charges_e": {"Pt": 0.95, "C₂HO₄": -0.6, "H₂O, on average": 0.22}, "the_ligands'_movable_protons_are_on": {"carboxyl O": 1}, "most_positive_proton": {"on": "O", "ωB97M-V_charge_e": 0.457, "B3LYP-D4_bond_length_Å": 0.976}, "ωB97M-V_levels_eV": {"highest filled": -10.086, "lowest empty": 0.289}, "ωB97M-V_dipole_D": 16.72, "ωB97M-V_SMD_solvation_energy_kJ_per_mol": -393.0, "CCSD_T1_diagnostic": 0.0168, "B3LYP-D4_zero_point_energy_kJ_per_mol": 306.2, "symmetry_number": 2, "searched": {"relaxations by the learned potential": 220, "constitutions ranked by DFT": 14, "forms that DFT began to relax": 9}, "B3LYP-D4_atoms_Å": "Pt 0.000 0.000 0.000; O 0.068 1.950 0.480; C -0.245 2.915 -0.291; O -0.644 2.864 -1.462; C -0.093 4.315 0.362; O 0.284 4.482 1.497; O -0.415 5.311 -0.444; O 0.754 -0.312 1.882; O -0.059 -2.016 -0.407; O -0.677 0.311 -1.896; H -0.401 -2.545 0.338; H 0.989 -1.243 2.052; H -1.555 -0.090 -2.032; H 0.822 -2.379 -0.613; H -0.786 1.307 -1.975; H 0.116 -0.066 2.579; H -0.692 4.956 -1.315", "its_clusters_with_outer_waters": [{"hydrogen_bonds_given_to_the_outer_waters": 5, "hydrogen_bonds_taken_from_them": 3, "ωB97M-V_charge_on_them_e": 0.41, "B3LYP-D4_bonds_to_the_centre_Å": {"carboxyl O of C₂HO₄": [2.017], "H₂O": [2.031, 2.039, 2.047]}, "ωB97M-V_chemical_potential_less_that_with_no_outer_waters_kJ_per_mol": -42.5}], "the_first_cluster's_B3LYP-D4_atoms_Å": "Pt 0.000 0.000 0.000; O 0.333 1.989 -0.037; C -0.439 2.872 -0.523; O -1.545 2.727 -1.061; C 0.130 4.309 -0.406; O 1.202 4.561 0.100; O -0.657 5.240 -0.909; O 1.729 -0.084 1.078; O -0.307 -2.007 0.047; O -1.794 0.085 -0.981; H -0.586 -2.280 0.962; H 2.411 -0.741 0.710; H -2.472 -0.280 -0.316; H 0.470 -2.569 -0.281; H -1.980 1.052 -1.117; H 1.476 -0.359 2.012; H -1.467 4.820 -1.269; O 1.612 -3.392 -1.003; H 1.640 -4.305 -0.627; H 1.317 -3.438 -1.949; O -1.355 -1.361 -3.399; H -2.211 -1.718 -3.679; H -1.539 -0.897 -2.556; O 0.010 1.805 4.210; H 0.827 2.368 4.162; H -0.317 1.902 5.117; O 2.900 2.556 1.359; H 2.519 1.664 1.232; H 2.299 3.145 0.861; O 0.684 -3.212 -3.530; H 0.302 -4.020 -3.904; H -0.071 -2.575 -3.468; O 3.441 -1.691 -0.005; H 2.874 -2.390 -0.422; H 4.057 -2.157 0.580; O -3.294 -0.890 0.918; H -3.926 -1.577 0.655; H -2.654 -1.340 1.516; O -1.289 -2.160 2.492; H -1.509 -2.909 3.067; H -0.621 -1.614 2.979; O 1.791 -5.644 0.526; H 0.983 -6.173 0.608; H 1.768 -5.017 1.289; O 2.273 3.279 3.910; H 2.990 2.996 4.499; H 2.564 3.010 2.999; O 0.756 -0.643 3.466; H 1.324 -1.044 4.141; H 0.480 0.250 3.821; O 1.800 -3.624 2.432; H 2.235 -2.904 1.945; H 0.884 -3.318 2.531"}, {"species": "[Pt(C₂O₄)(H₂O)₂]", "spin": "singlet", "spins_tried": ["singlet"], "coordination_number": 4, "shape": "square planar", "opposite_each_other": ["H₂O and carboxyl O of C₂O₄", "H₂O and carboxyl O of C₂O₄"], "bonds_to_the_centre": [{"donor": "carboxyl O of C₂O₄", "B3LYP-D4_lengths_Å": [2.002, 2.002], "ωB97M-V_bond_orders": [0.45, 0.44]}, {"donor": "H₂O", "B3LYP-D4_lengths_Å": [2.074, 2.075], "ωB97M-V_bond_orders": [0.32, 0.32]}], "ωB97M-V_charges_e": {"Pt": 0.92, "C₂O₄": -1.35, "H₂O, on average": 0.22}, "most_positive_proton": {"on": "O", "ωB97M-V_charge_e": 0.453, "B3LYP-D4_bond_length_Å": 0.975}, "ωB97M-V_levels_eV": {"highest filled": -9.653, "lowest empty": 0.49}, "ωB97M-V_dipole_D": 24.89, "ωB97M-V_SMD_solvation_energy_kJ_per_mol": -238.4, "CCSD_T1_diagnostic": 0.0197, "B3LYP-D4_zero_point_energy_kJ_per_mol": 205.2, "symmetry_number": 2, "searched": {"relaxations by the learned potential": 660, "constitutions ranked by DFT": 34, "forms that DFT began to relax": 10}, "B3LYP-D4_atoms_Å": "Pt 0.000 0.000 0.000; O -0.212 -1.060 -1.685; C 0.917 -1.390 -2.242; O 1.010 -2.037 -3.274; C 2.187 -0.893 -1.489; O 1.948 -0.217 -0.403; O 3.307 -1.136 -1.914; O -2.046 0.150 0.309; O 0.357 1.089 1.728; H -2.318 -0.190 1.182; H 0.060 0.621 2.530; H -2.363 1.071 0.273; H -0.107 1.947 1.736", "its_clusters_with_outer_waters": [{"hydrogen_bonds_given_to_the_outer_waters": 4, "hydrogen_bonds_taken_from_them": 4, "ωB97M-V_charge_on_them_e": 0.23, "B3LYP-D4_bonds_to_the_centre_Å": {"carboxyl O of C₂O₄": [2.008, 2.025], "H₂O": [2.048, 2.048]}, "ωB97M-V_chemical_potential_less_that_with_no_outer_waters_kJ_per_mol": -30.8}], "the_first_cluster's_B3LYP-D4_atoms_Å": "Pt 0.000 0.000 0.000; O 0.069 -1.539 -1.314; C 1.215 -1.669 -1.919; O 1.463 -2.522 -2.756; C 2.284 -0.620 -1.495; O 1.901 0.226 -0.606; O 3.409 -0.610 -1.998; O -1.950 -0.341 0.523; O 0.138 1.605 1.264; H -2.112 -0.289 1.524; H 0.094 1.322 2.229; H -2.543 0.355 0.115; H -0.598 2.281 1.103; O -2.445 -0.155 3.072; H -3.063 0.614 3.072; H -1.599 0.181 3.445; O 4.416 1.958 -1.089; H 5.364 1.922 -0.892; H 4.187 1.055 -1.397; O 1.803 -1.288 3.356; H 2.610 -0.837 2.992; H 2.108 -1.762 4.145; O -2.605 1.117 -3.102; H -3.234 1.290 -3.819; H -2.494 0.132 -3.081; O 0.081 0.707 3.735; H 0.739 -0.044 3.695; H 0.363 1.289 4.456; O 4.601 -2.329 -3.877; H 5.495 -1.958 -3.921; H 4.132 -1.762 -3.227; O -1.750 3.325 0.725; H -2.191 3.655 1.523; H -2.430 2.783 0.255; O 3.917 0.043 2.295; H 3.584 0.922 1.981; H 4.593 0.250 2.958; O -3.395 1.593 -0.598; H -3.184 1.479 -1.567; H -4.361 1.560 -0.519; O -2.232 -1.583 -2.895; H -2.952 -1.977 -2.379; H -1.440 -1.664 -2.321; O -4.245 1.935 2.799; H -4.120 2.226 1.881; H -4.063 2.726 3.331; O 2.964 2.414 1.290; H 2.018 2.217 1.149; H 3.396 2.299 0.413"}], "run_times": ["a search by a learned potential (OrbMol-v2, with a cheap continuum), with single points and forces by B3LYP-D4 in C-PCM water in PySCF, 3 runs (19 to 20 atoms): 204 to 252 s each on 16 vCPUs (AMD EPYC, Intel Xeon).", "relaxation of the likeliest forms by B3LYP-D4 in C-PCM water, in PySCF, 3 runs (16 to 20 atoms): 245 to 658 s each on 8 vCPUs (AMD EPYC, Intel Xeon).", "a search by a learned potential (OrbMol-v2, with a cheap continuum), with single points by B3LYP-D4 in C-PCM water in PySCF (3 atoms): 18 s on 8 vCPUs (AMD EPYC).", "relaxation of the likeliest forms by B3LYP-D4 in C-PCM water, in PySCF (3 atoms): 17 s on 4 vCPUs (AMD EPYC).", "vibrations by B3LYP-D4 in C-PCM water, in PySCF (3 atoms): 5 s on 4 vCPUs (AMD EPYC).", "def2-TZVPD single points in PySCF, in four functionals in SMD water, and in ωB97M-V also in C-PCM and a vacuum, 7 runs (3 to 17 atoms): 11 to 448 s each on 4 vCPUs (AMD EPYC).", "vibrations by B3LYP-D4 in C-PCM water, in PySCF, 2 runs (13 to 17 atoms): 151 to 258 s each on 16 vCPUs (AMD EPYC, Intel Xeon).", "a search of outer waters by a learned potential (OrbMol-v2, with a cheap continuum), 2 runs (49 to 53 atoms): 925 to 1,264 s each on 32 vCPUs (AMD EPYC).", "relaxation with outer waters by B3LYP-D4 in C-PCM water, in PySCF, 2 runs (49 to 53 atoms): 708 to 1,110 s each on 16 vCPUs (AMD EPYC).", "vibrations with outer waters by B3LYP-D4 in C-PCM water, in PySCF, 4 runs (49 to 53 atoms): 1,372 to 2,059 s each on 32 vCPUs (AMD EPYC).", "def2-TZVPD single points in PySCF, in three functionals in SMD water (53 atoms): 694 s on 32 vCPUs (AMD EPYC).", "a search by a learned potential (OrbMol-v2, with a cheap continuum), with single points by B3LYP-D4 in C-PCM water in PySCF (16 atoms): 143 s on 16 vCPUs (AMD EPYC).", "def2-TZVPD single points in PySCF, in three functionals in SMD water (49 atoms): 1,158 s on 16 vCPUs (AMD EPYC).", "ωB97M-V/def2-QZVPPD single point in SMD water, in PySCF (17 atoms): 203 s on 8 vCPUs (AMD EPYC).", "ωB97M-V/def2-QZVPPD single point in SMD water, in PySCF, 2 runs (3 to 13 atoms): 8 to 215 s each on 4 vCPUs (AMD EPYC, Intel Xeon)."]}